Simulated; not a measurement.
{"formula": "Ag2HgGeTe3S", "space_group": "Cm", "property": "point defect", "of": {"defect": "Te vacancy", "site": ["Te", "4b", 0.3771, 0.2689, 0.2792]}, "method": {"name": "DD-RSH-CAM supercell at one k-point, with the atoms held where r²SCAN+rVV10 left them after a search in PBEsol, and corrected for its size", "program": "VASP 6.6.1, with our DFT code for the band gap and the permittivities, and pydefect 0.10.1 for the correction", "known_error": "Seven anion vacancies' levels were 0.2 eV from measured ones on average."}, "notes": ["Those differ slightly, which adds to the error of any difference between the runs, and can by itself fail a check.", "The remaining notes are on the crystal's structure and ground state.", "r²SCAN+rVV10 puts Cu's and Ag's filled d levels too high, so such a compound's gap is typically 0.6 to 1.1 eV too narrow, and can close."], "caution": "Some of these results are doubtful; see the notes after them.", "structure": {"cell": {"a": 8.753, "b": 8.765, "c": 7.413, "beta": 125.43}, "sites": [["Ag", "4b", 0, 0.217, 0], ["Hg", "2a", 0.4256, 0, 0.5103], ["Ge", "2a", 0.9636, 0, 0.5453], ["Te", "2a", 0.3332, 0, 0.8138], ["Te", "4b", 0.3771, 0.2689, 0.2792], ["S", "2a", 0.8436, 0, 0.7389]], "relaxed_in": "r²SCAN+rVV10", "starting_structure": "a calculated one from the Open Quantum Materials Database"}, "values": {"host_band_gap_eV": 0.89, "stable_charges": [0, -1, -2], "transition_levels": [{"charges": "0/-1", "above_valence_band_eV": 0.73, "below_conduction_band_eV": 0.16}, {"charges": "-1/-2", "above_valence_band_eV": 0.75, "below_conduction_band_eV": 0.13}]}, "ground_state": {"method": "r²SCAN+rVV10", "program": "our DFT code", "energy_above_hull_meV_per_atom": 37, "magnetic_order": "none"}, "notes_on_the_results": {"notes": ["Charges from +2 to −2 were calculated, in a supercell of 48 atoms whose images lie 11.5 Å apart. There, at one mean-value k-point, away from Γ, VASP relaxed 15 defect structures with PBEsol, and then, with r²SCAN+rVV10, the best at each charge that the defect held. A relaxation stops, often at its first step in the second functional, once it is predicted to gain under 4 meV more in the first or 8 meV in the second, and that gain is counted. One that runs out of steps may have up to 50 meV left. The size correction (after Kumagai and Oba) uses a static permittivity taken as 12.2 to 16.4 by axis. In our DFT code's perturbation theory with r²SCAN a polar vibration is too near zero in frequency to fix the permittivity, and that vibration is taken as real and very soft. That functional gives this crystal a direct gap of only 0.36 eV, so the permittivity is a rough one, from a coarse k-mesh that avoids the points of high symmetry. Of two sites it is on the one that is lowest at a charge of +2, by 0.07 eV in PBEsol. Its other charges were started only there, and on another site its levels may differ.", "VASP then ran DD-RSH-CAM on three of the defect's structures and on the perfect cell, with the atoms held. Those are the states that were stable in r²SCAN or might become so, and the hybrid hasn't tested any other charge. The valence-band top is the perfect cell's highest level, moved by r²SCAN's step from its k-point to the true top, and the gap of 0.9 eV is DD-RSH-CAM's by our DFT code. These values leave out spin–orbit coupling, which narrows the ground state's gap by 0.10 eV. DD-RSH-CAM's share of exact exchange falls from 100% at short range to 8% at long range, which is the inverse of the crystal's electronic permittivity, and is half way between at 0.4 Å.", "As the Fermi level rises through the gap, the defect's charge goes from 0 to −1, then −2. (0/−1) lies 0.73 eV above the valence-band top and 0.16 eV below the conduction-band bottom. (−1/−2) lies 0.75 eV above the valence-band top and 0.13 eV below the conduction-band bottom. No positive state was found to be stable in the gap.", "Counting from the valence-band top, the study from r²SCAN+rVV10's energies, in HSE06's gap of 0.8 eV, has (0/−2) at 0.55 eV. That puts (0/−2) 0.20 eV below HSE06's conduction-band bottom. Not all of that study's levels are settled.", "At a charge of 0, one Hg atom nearby moves 1.9 Å towards the site, and then has 1 Ge at 2.71 Å, 2 Ag at 2.99 to 3.54 Å and 1 Te at 3.04 Å. At a charge of −1, with one unpaired electron and 65% of the atoms' spin on one Ge, three Te, one S and one Hg, one Hg atom nearby moves 2.3 Å, into the empty site, and then has 2 Ag at 2.90 to 3.01 Å and 1 Ge at 2.94 Å. At a charge of −2, one Hg atom nearby moves 2.2 Å towards the site, and then has 2 Ag at 2.90 Å and 1 Ge at 3.05 Å.", "That near the conduction-band bottom, and at so high a charge, (−1/−2) may not lie in the gap at all, given the error of the correction for the cell's size.", "At a charge of −1 it has in effect become Hg on Te's site beside a vacancy of Hg. No barrier to that change was calculated, so a plain vacancy may persist, with other levels. Only the nearest neighbours are listed, so longer bonds may be left out.", "The charge −1 is stable by only 0.01 eV, which is within this method's error, so it may not be stable at all."]}, "run_times": {"this_property": ["Our DFT code, r²SCAN DFPT permittivity and Born charges with their ground state (8 atoms, 180 k-points, further k-points of its own for the field's response): 2.1 min on 16 vCPUs (AMD EPYC).", "Our DFT code, RPA@r²SCAN dielectric matrix at one q-point with its ground state (8 atoms, 3 k-points, 967 empty bands, 150 eV screening cutoff): 24 s on 16 vCPUs (AMD EPYC).", "Our DFT code, DD-RSH-CAM single point, 2 runs (8 atoms, 75 k-points): 2.4 to 2.5 min each on 16 vCPUs (AMD EPYC).", "Our DFT code, DD-RSH-CAM's screened stand-in single point with band energies (8 atoms, 75 k-points, bands at 3 k-points): 3.7 min on 16 vCPUs (AMD EPYC).", "Our DFT code, r²SCAN single point, 2 runs (8 atoms): 8 s (36 k-points) and 23 s (180 k-points) on 4 vCPUs (AMD EPYC).", "Our DFT code, r²SCAN single point with band energies (8 atoms, 100 k-points, bands at 171 k-points): 14 s on 16 vCPUs (AMD EPYC).", "Our DFT code, r²SCAN single point with band energies (8 atoms, 100 k-points, bands at 23 k-points): 23 s on 4 vCPUs (AMD EPYC).", "Our DFT code, HSE06 single point with band energies (8 atoms, 75 k-points, bands at 3 k-points): 2.3 min on 16 vCPUs (AMD EPYC).", "Our DFT code, HSE06 single point (8 atoms, 75 k-points): 2.1 min on 16 vCPUs (AMD EPYC).", "Our DFT code, r²SCAN single point with band energies (8 atoms, 75 k-points, bands at 4 k-points): 13 s on 4 vCPUs (AMD EPYC).", "Our DFT code, r²SCAN DFPT permittivity and Born charges with their ground state (8 atoms, 32 k-points): 2.4 min on 16 vCPUs (AMD EPYC).", "Our DFT code, r²SCAN DFPT Γ-point phonons with their ground state (8 atoms, 32 k-points): 11 min on 16 vCPUs (AMD EPYC).", "pydefect, finite-size charge corrections, 17 runs: 2 to 3 s each on 4 vCPUs (AMD EPYC), summing to 42 s.", "Its runs, timed or not, include those on the perfect crystal, and the semilocal search for the defect's structures."]}}